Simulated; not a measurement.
{"subject": "Diffusion of one Al adatom at a close-packed step of Mo(110)", "series": ["Adatoms at a close-packed step of Mo(110), in which the adatom changes", "Al adatoms at a close-packed step of metals' bcc (110) faces, in which the substrate's metal changes"], "substrate": "The cell has Mo₈₀ and one adatom, in 10.89 × 11.76 Å at 90°, and is 24.7 Å high. It was cut from the bcc crystal (a = 3.143 Å in r²SCAN+rVV10), with close-packed rows along x, and its lowest 40 atoms are held. The slab is the vicinal (5 4 1) face, whose straight steps have no kinks and lie only four or five rows apart. The clean slab was relaxed in each semilocal method, also from one random shake, which found nothing lower by over 0.02 eV. No other reconstruction was tried, whatever the real face does.", "method": {"r²SCAN+rVV10": "Plane-wave PAW in the DFT code, with a cutoff of 450 eV (the middle of a smooth one), 3 × 3 k-points centred on Γ, Gaussian smearing of 0.15 eV extrapolated to zero, and a dipole correction. Sites and saddles were run without spin, unless a test of each found a lower magnetic state. Each site and saddle is converged to 0.03 eV/Å on DFT's own forces, and each saddle's DFT curvature along its path is negative or nearly zero, unless a doubt says otherwise. Forces had an SCF tolerance of 1e-6 eV an atom, which is looser than the default. Each energy had the default, and the program's search for lower electronic states. In a magnetic slab that search keeps the order of the slab's moments.", "PBEsol": "Converged in the same way at its own lattice constant (-0.4%), with a cutoff of 420 eV. Its points began at r²SCAN+rVV10's, and it had no search of its own for other sites or paths.", "RPBE": "Converged in the same way at its own lattice constant (+1.0%), with a cutoff of 420 eV. Its points began at r²SCAN+rVV10's, and it had no search of its own for other sites or paths.", "search": "The learned potential PET-MAD-S v1.6.0 and then PET-OMAD-S v1.0.0, corrected to this case's 35 r²SCAN+rVV10 points, proposed the structures. From 25 unlike places it found 4 sites and traced 3 paths between sites, and 2 exchanges with one surface atom, of which DFT followed the lowest if it came within about 0.6 eV of the hops. Every energy here is DFT's, but which sites a saddle joins, and the stability of each point in other directions, rest on that corrected potential.", "left_out": "The energies have no zero-point or thermal part, and no spin–orbit coupling. The cell is neutral, and the surface has no defects but those named."}, "known_errors": ["Against 5 measured barriers along steps, r²SCAN+rVV10's median error is 35% (0.27 eV), and against 10 measured Ehrlich–Schwoebel barriers it is 0.15 eV (120% of their mean size), with 0.68 eV the worst. PBEsol's are 39% and 136%, and RPBE's 30% and 98%. Always guessing the median measured value would err by 18% and 0.05 eV (44%), so both miss our marks. It was noticed afterwards that one measured descent probably counts from a trap at the step's brink. Counted so, r²SCAN+rVV10's median error falls to 0.10 eV (85%), which still misses. Real steps have kinks, at which descent can be easier. On flat faces, mostly of metals, r²SCAN+rVV10's barriers have a median error of 26% against 87 measurements, which misses our mark of 20%.", "Against 26 measured adsorption energies of metal atoms, nearly all on metals, r²SCAN+rVV10's median error is 26% (0.53 eV; always guessing the measured median gives 15%), and it binds too strongly in 21. That misses our mark of 10%.", "A harder search from other starts, begun on another potential, was made for 7 random cases of this sort (1 slower one had not ended, and may do worse). It changed none of 27 barriers by over 0.03 eV, and 1 more had a value in only one of the searches. Rearranged structures are only met by chance, and it met one over 0.1 eV below the usual search's lowest in none of those cases.", "In 4 random cases at steps, one more layer with a finer k-mesh and more vacuum changed barriers by a mean of 0.02 eV (4% of their mean size) and at most 0.05 eV, and adsorption energies by a mean of 0.01 eV (1% or less of their mean size) and at most 0.01 eV. It changed one case's Ehrlich–Schwoebel barriers by more, from +0.09 to -0.06 eV by a hop, and from -0.07 to -0.16 by exchange. Wider terraces weren't tried. "], "meanings": "An adsorption energy is from the clean slab and the free atom, and is negative where the atom binds. The terrace's hop runs along the step, between the first and second rows behind the edge's own. A barrier for descending counts from the lowest site at the brink, or from the terrace's if the brink has none. An Ehrlich–Schwoebel barrier is the descent's saddle less that of the terrace's hop. In an exchange the adatom takes the place of an atom of the edge, and pushes it out to the step's foot. Exchange on the terrace and along the foot isn't covered, though on some (100) faces it is the terrace's easier move.", "doubts": ["Some of these results are doubtful; see the notes after them."], "energies_eV": {"barrier for hopping on the terrace": {"r²SCAN+rVV10": 0.517, "PBEsol": 0.481, "RPBE": 0.455}, "barrier for hopping along the step's foot": {"r²SCAN+rVV10": 0.504, "PBEsol": 0.47, "RPBE": 0.446}, "barrier for descending by a hop": {"r²SCAN+rVV10": 1.016, "PBEsol": 0.976, "RPBE": 0.886}, "Ehrlich–Schwoebel barrier, by a hop": {"r²SCAN+rVV10": 0.697, "PBEsol": 0.663, "RPBE": 0.591}, "barrier for descending by exchange": {"r²SCAN+rVV10": 1.088, "PBEsol": 1.057, "RPBE": 0.997}, "Ehrlich–Schwoebel barrier, by exchange": {"r²SCAN+rVV10": 0.77, "PBEsol": 0.744, "RPBE": 0.703}, "energy at the step's foot, from the terrace": {"r²SCAN+rVV10": -0.849, "PBEsol": -0.856, "RPBE": -0.752}, "adsorption energy at the step's foot": {"r²SCAN+rVV10": -5.025, "PBEsol": -5.025, "RPBE": -4.246}}, "agreement_between_methods": ["The barrier for hopping along the step's foot spans 0.058 eV among these 3 methods, or 12% of their mean size.", "The adsorption energy at the step's foot spans 0.779 eV among these 3 methods, or 16% of their mean size.", "Of descent by a hop and descent by exchange, descent by a hop is lower in r²SCAN+rVV10, PBEsol and RPBE.", "They agree on the sign of each energy that more than one of them gives."], "rates_per_second": {"about": "At 25, 100, 250 and 400 °C, for crossing one copy of that saddle from the site that its barrier counts from, by transition-state theory with no tunnelling or recrossing. Every method takes r²SCAN+rVV10's prefactors, which treat the adatom alone, on a held slab, as a quantum harmonic oscillator. The prefactors haven't been checked against measurements, and an error of 0.1 eV in a barrier changes a rate 49-fold at 25 °C and 5.6-fold at 400 °C.", "hopping on the terrace": {"prefactor": "4.5e12, 4.5e12, 4.4e12, 4.4e12 (from vibrations of 3.7, 6.4 and 8.9 THz at the site, and 5.7 and 8.5 THz across the saddle)", "r²SCAN+rVV10": "8.2e3, 4.6e5, 4.6e7, 5.9e8", "PBEsol": "3.3e4, 1.4e6, 1.0e8, 1.1e9", "RPBE": "9.2e4, 3.2e6, 1.8e8, 1.7e9", "fastest_over_slowest": "11, 6.9, 4, 2.9"}, "hopping along the step's foot": {"prefactor": "4.7e12, 4.7e12, 4.6e12, 4.6e12 (from vibrations of 4.5, 6.9 and 8.4 THz at the site, and 6.8 and 8.2 THz across the saddle)", "r²SCAN+rVV10": "1.4e4, 7.3e5, 6.4e7, 7.8e8", "PBEsol": "5.3e4, 2.1e6, 1.4e8, 1.4e9", "RPBE": "1.4e5, 4.4e6, 2.3e8, 2.1e9", "fastest_over_slowest": "9.6, 6.1, 3.6, 2.7"}, "descending by a hop": {"prefactor": "6.5e12, 6.4e12, 6.3e12, 6.3e12 (from vibrations of 3.5, 5.9 and 8.7 THz at the site, and 3.9 and 7.3 THz across the saddle)", "r²SCAN+rVV10": "4.4e-5, 1.2e-1, 1.0e3, 1.5e5", "PBEsol": "2.1e-4, 4.2e-1, 2.5e3, 3.1e5", "RPBE": "6.9e-3, 6.9e0, 1.8e4, 1.5e6", "fastest_over_slowest": "1.6e2, 57, 18, 9.4"}, "descending by exchange": {"prefactor": "4.5e12, 4.5e12, 4.4e12, 4.4e12 (assumed to be that for hopping on the terrace, so these rates may be tenfold off or more)", "r²SCAN+rVV10": "1.8e-6, 9.0e-3, 1.5e2, 3.1e4", "PBEsol": "6.1e-6, 2.4e-2, 2.9e2, 5.4e4", "RPBE": "6.3e-5, 1.5e-1, 1.1e3, 1.5e5", "fastest_over_slowest": "35, 17, 7.5, 4.8"}}, "sites_and_saddles_in_r²SCAN+rVV10": {"terrace site": {"nearest_neighbours_A": "1 Mo at 2.54, 1 Mo at 2.55, 1 Mo at 2.89, 1 Mo at 2.90", "distance_beyond_the_edge's_row_A": -3.74, "height_over_the_edge's_row_A": 2.03, "most_displaced_atom_of_the_slab": "Mo, by 0.08 Å", "adatom's_Bader_charge_e": 0.55, "adatom's_Hirshfeld_moment_muB": 0.0, "cell's_moment_muB": 0.98, "change_in_the_work_function_eV": -0.08, "atoms_around_the_adatom_A": "Al 0.00 0.00 0.00; Mo 0.93 0.94 -2.17; Mo -0.94 -1.65 -1.69; Mo 1.83 -1.57 -1.61; Mo -1.82 0.91 -2.07; Mo -0.02 -0.78 -4.00"}, "saddle on the terrace": {"energy_over_the_terrace_site_eV": 0.517, "nearest_neighbours_A": "1 Mo at 2.54, 1 Mo at 2.55", "distance_beyond_the_edge's_row_A": -3.74, "height_over_the_edge's_row_A": 2.13, "most_displaced_atom_of_the_slab": "Mo, by 0.14 Å", "adatom's_Bader_charge_e": 0.54, "adatom's_Hirshfeld_moment_muB": 0.0, "cell's_moment_muB": 0.99, "change_in_the_work_function_eV": -0.11, "adatom's_rough_share_of_the_motion_along_the_path": 0.97, "atoms_around_the_adatom_A": "Al 0.00 0.00 0.00; Mo -0.49 0.99 -2.29; Mo 0.47 -1.75 -1.80; Mo -2.23 -1.56 -1.74; Mo 2.22 0.85 -2.19; Mo 3.18 -1.62 -1.75; Mo -3.18 0.90 -2.21"}, "site at the brink": {"energy_over_the_terrace_site_eV": 0.198, "nearest_neighbours_A": "1 Mo at 2.56, 1 Mo at 2.57, 1 Mo at 2.84, 1 Mo at 2.98", "distance_beyond_the_edge's_row_A": -1.23, "height_over_the_edge's_row_A": 2.03, "most_displaced_atom_of_the_slab": "Mo, by 0.08 Å", "adatom's_Bader_charge_e": 0.52, "adatom's_Hirshfeld_moment_muB": 0.0, "cell's_moment_muB": 1.06, "change_in_the_work_function_eV": -0.01, "atoms_around_the_adatom_A": "Al 0.00 0.00 0.00; Mo -0.81 -1.67 -1.76; Mo 1.05 0.91 -2.16; Mo -1.69 0.89 -2.09; Mo 1.90 -1.55 -1.70; Mo 0.06 -0.83 -3.98"}, "saddle of the descent by a hop": {"energy_over_the_terrace_site_eV": 1.214, "nearest_neighbours_A": "1 Mo at 2.60, 1 Mo at 2.62", "distance_beyond_the_edge's_row_A": 0.96, "height_over_the_edge's_row_A": 1.96, "most_displaced_atom_of_the_slab": "Mo, by 0.07 Å", "adatom's_Bader_charge_e": 0.42, "adatom's_Hirshfeld_moment_muB": 0.11, "cell's_moment_muB": 1.29, "change_in_the_work_function_eV": 0.01, "adatom's_rough_share_of_the_motion_along_the_path": 0.99, "atoms_around_the_adatom_A": "Al 0.00 0.00 0.00; Mo 1.38 0.58 -2.12; Mo -1.46 0.59 -2.10; Mo 0.38 3.04 -2.50; Mo 0.38 -1.21 -3.81; Mo 4.04 0.56 -2.07; Mo -0.55 1.35 -4.35; Mo -2.34 3.07 -2.49"}, "saddle of the descent by exchange": {"energy_over_the_terrace_site_eV": 1.287, "nearest_neighbours_A": "1 Mo at 2.57, 1 Mo at 2.62, 1 Mo at 2.64, 1 Mo at 2.83", "distance_beyond_the_edge's_row_A": -0.82, "height_over_the_edge's_row_A": 1.48, "most_displaced_atom_of_the_slab": "Mo, by 1.11 Å, with its neighbours 1 Mo at 2.31, 1 Al at 2.57, 1 Mo at 2.58 Å", "adatom's_Bader_charge_e": 0.54, "adatom's_Hirshfeld_moment_muB": 0.0, "cell's_moment_muB": 1.05, "change_in_the_work_function_eV": -0.02, "adatom's_rough_share_of_the_motion_along_the_path": 0.25, "atoms_around_the_adatom_A": "Al 0.00 0.00 0.00; Mo -0.37 -2.20 -1.28; Mo 1.42 1.44 -1.67; Mo -1.34 1.51 -1.71; Mo 2.33 -1.02 -1.24; Mo 0.42 -0.37 -3.45; Mo -3.06 -1.09 -1.30; Mo -2.26 -0.35 -3.49"}, "site at the step's foot": {"energy_over_the_terrace_site_eV": -0.849, "nearest_neighbours_A": "1 Mo at 2.60, 1 Mo at 2.67, 1 Mo at 2.71, 1 Mo at 2.90, 2 Mo at 3.06", "distance_beyond_the_edge's_row_A": 2.57, "height_over_the_edge's_row_A": -0.01, "most_displaced_atom_of_the_slab": "Mo, by 0.12 Å", "adatom's_Bader_charge_e": 0.51, "adatom's_Hirshfeld_moment_muB": 0.0, "cell's_moment_muB": 1.06, "change_in_the_work_function_eV": 0.02, "atoms_around_the_adatom_A": "Al 0.00 0.00 0.00; Mo 0.96 0.77 -2.29; Mo -0.90 -1.78 -1.77; Mo -0.91 2.51 -0.45; Mo -1.82 0.72 -2.14; Mo 1.80 2.43 -0.45; Mo 1.81 -1.74 -1.75"}, "saddle along the step's foot": {"energy_over_the_terrace_site_eV": -0.345, "nearest_neighbours_A": "1 Mo at 2.61, 1 Mo at 2.65, 1 Mo at 2.68", "distance_beyond_the_edge's_row_A": 2.63, "height_over_the_edge's_row_A": 0.12, "most_displaced_atom_of_the_slab": "Mo, by 0.13 Å", "adatom's_Bader_charge_e": 0.57, "adatom's_Hirshfeld_moment_muB": 0.0, "cell's_moment_muB": 1.1, "change_in_the_work_function_eV": 0.03, "adatom's_rough_share_of_the_motion_along_the_path": 0.96, "atoms_around_the_adatom_A": "Al 0.00 0.00 0.00; Mo -0.41 0.82 -2.45; Mo 0.50 -1.76 -1.92; Mo 0.49 2.57 -0.58; Mo 2.30 0.78 -2.31; Mo -2.18 -1.70 -1.90; Mo -2.18 2.50 -0.60; Mo -3.13 0.77 -2.32; Mo 3.19 2.55 -0.60; Mo 3.22 -1.72 -1.94"}}, "clean_surface": {"work_function_eV": {"r²SCAN+rVV10": 4.47, "PBEsol": 4.47, "RPBE": 4.2}, "largest_Hirshfeld_moment_of_an_atom_muB": {"r²SCAN+rVV10": 0.27, "PBEsol": 0.0, "RPBE": 0.0}}, "free_atom": {"moment_muB": {"r²SCAN+rVV10": 1.0, "PBEsol": 1.0, "RPBE": 1.0}}, "notes_on_the_results": {"doubts": ["The clean slab is magnetic in r²SCAN+rVV10 (up to 0.27 μB on an atom), but not in PBEsol and RPBE. That magnetism may be an error of the functional, which its values then carry."]}, "run_times": ["r²SCAN+rVV10 relaxation of a bulk metal in the DFT code (1 atoms): 9 s on 8 vCPUs (AMD EPYC).", "r²SCAN+rVV10 relaxation of a clean slab (80 atoms): 1,062 s on 16 vCPUs (AMD EPYC).", "search for sites and paths on the learned potential PET-MAD-S v1.6.0 (81 atoms): 246 s on 8 vCPUs (AMD EPYC).", "r²SCAN+rVV10 single points that steer the search in the DFT code, 4 runs (81 atoms): 105 to 410 s each on 16 vCPUs (AMD EPYC, Intel Xeon, Intel Xeon 6975P-C).", "search for sites and paths on the learned potential PET-OMAD-S v1.0.0, corrected to the DFT points so far, 2 runs (81 atoms): 439 to 447 s each on 8 vCPUs (AMD EPYC).", "r²SCAN+rVV10 points that settle a minimum, and its search for lower states, in the DFT code, 3 runs (81 atoms): 1,965 to 7,410 s each on 16 vCPUs (AMD EPYC, Intel Xeon).", "r²SCAN+rVV10 points that settle a saddle, and its search for lower states, in the DFT code, 4 runs (81 atoms): 1,903 to 2,500 s each on 16 vCPUs (AMD EPYC, AMD EPYC 9755, Intel Xeon 6975P-C).", "r²SCAN+rVV10 single point of a clean slab, with the search for lower states, in the DFT code (80 atoms): 1,233 s on 16 vCPUs (AMD EPYC).", "r²SCAN+rVV10 states of a free atom in the DFT code (1 atoms): 222 s on 8 vCPUs (AMD EPYC).", "r²SCAN+rVV10 single points for the adatom's vibrations in the DFT code, 6 runs (81 atoms): 672 to 1,958 s each on 16 vCPUs (AMD EPYC, Intel Xeon).", "PBEsol relaxation of a bulk metal in the DFT code (1 atoms): 7 s on 8 vCPUs (AMD EPYC).", "PBEsol relaxation of a clean slab, 2 runs (80 atoms): 63 to 334 s each on 16 vCPUs (AMD EPYC).", "PBEsol single point of a clean slab, with the search for lower states, in the DFT code (80 atoms): 290 s on 16 vCPUs (AMD EPYC).", "PBEsol states of a free atom in the DFT code (1 atoms): 65 s on 8 vCPUs (AMD EPYC).", "PBEsol points that settle a minimum, and its search for lower states, in the DFT code, 3 runs (81 atoms): 340 to 586 s each on 16 vCPUs (AMD EPYC, Intel Xeon).", "PBEsol points that settle a saddle, and its search for lower states, in the DFT code, 4 runs (81 atoms): 425 to 788 s each on 16 vCPUs (AMD EPYC, Intel Xeon).", "RPBE relaxation of a bulk metal in the DFT code (1 atoms): 7 s on 8 vCPUs (AMD EPYC).", "RPBE relaxation of a clean slab, 2 runs (80 atoms): 54 to 359 s each on 16 vCPUs (AMD EPYC).", "RPBE single point of a clean slab, with the search for lower states, in the DFT code (80 atoms): 329 s on 16 vCPUs (AMD EPYC).", "RPBE states of a free atom in the DFT code (1 atoms): 41 s on 8 vCPUs (AMD EPYC).", "RPBE points that settle a minimum, and its search for lower states, in the DFT code, 3 runs (81 atoms): 422 to 475 s each on 16 vCPUs (AMD EPYC, Intel Xeon).", "RPBE points that settle a saddle, and its search for lower states, in the DFT code, 4 runs (81 atoms): 549 to 944 s each on 16 vCPUs (Intel Xeon)."]}